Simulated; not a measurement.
{"formula": "LaMgCoGe2", "space_group": "I-4m2", "property": "electric field gradients and quadrupole couplings", "method": {"name": "r²SCAN", "program": "dft", "known_error": "These runs use the DFT code's usual PAW data, as the ground state did."}, "notes": ["The gradients are for atoms at rest. Vzz is the tensor's principal value of largest size. A coupling is the size of eQVzz/h, for the isotope's tabulated quadrupole moment Q (Stone, IAEA, INDC(NDS)-0833, 2021).", "The gradients are those of the magnetic state, whose order, uneven filling of the orbitals or slight distortion can give a site a gradient or an asymmetry that the structure's symmetry forbids. Where it makes a site's atoms differ, the largest is given. An NQR line leaves out the hyperfine field of that order, which would split it.", "The remaining notes are on the crystal's structure and ground state.", "r²SCAN puts the magnetic metals Cr, Fe and Co too low in energy beside many of their compounds, so one that has been made can seem unstable, most of all where that element is among its competing phases.", "r²SCAN can give a metal moments that are too large, or that the real one lacks, and can choose the wrong order."], "caution": "Some of these results are doubtful; see the notes after them.", "values": {"sites": {"La": {"Vzz_1e21_V_per_m2": 3.06, "asymmetry": 0.12, "isotope": "139La", "quadrupole_coupling_size_MHz": 15.2, "highest_NQR_line_MHz": 3.26}, "Mg": {"Vzz_1e21_V_per_m2": -0.3, "asymmetry": 0.48, "isotope": "25Mg", "quadrupole_coupling_size_MHz": 1.45, "highest_NQR_line_MHz": 0.418}, "Co": {"Vzz_1e21_V_per_m2": 5.29, "asymmetry": 0.74, "Vzz_axis": "at right angles to c", "isotope": "59Co", "quadrupole_coupling_size_MHz": 53.8, "highest_NQR_line_MHz": 10.8}, "Ge": {"Vzz_1e21_V_per_m2": 10.4, "asymmetry": 0.29, "isotope": "73Ge", "quadrupole_coupling_size_MHz": 49.1, "highest_NQR_line_MHz": 8.13}}}, "structure": {"cell": {"a": 4.25, "c": 10.962}, "sites": [["La", "2a", 0, 0, 0], ["Mg", "2c", 0, 0.5, 0.25], ["Co", "2d", 0, 0.5, 0.75], ["Ge", "4e", 0, 0, 0.3826]], "relaxed_in": "r²SCAN", "starting_structure": "a calculated one from the Open Quantum Materials Database"}, "ground_state": {"method": "r²SCAN", "program": "dft", "energy_above_hull_meV_per_atom": 91, "magnetic_order": "antiferromagnetic"}, "notes_on_the_results": {"notes": ["At La, Mg and Ge, a coarser mesh of k-points may change the gradient by up to a quarter, or by 0.04 × 10²¹ V/m² where it is small."]}, "run_times": {"this_property": ["r²SCAN single point with electric field gradients (10 atoms, 2,160 k-points, spin-polarised): 9.5 min on 16 vCPUs (Intel Xeon).", "r²SCAN single point with electric field gradients on a coarser k-mesh as a check (10 atoms, 972 k-points, spin-polarised): 2.0 min on 16 vCPUs (Intel Xeon).", "Together these used 3.1 vCPU-hours."]}}